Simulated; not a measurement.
{"material": "Bi(0001) on Al-ended Ti₂AlC(0001) (211 MAX structure)", "family": "metal films on conducting carbides and nitrides", "design": {"metal": "Bi(0001)", "substrate": "Ti2AlC(0001):Al"}, "interface": "Bi(0001) on Al-ended Ti₂AlC(0001) (211 MAX structure)", "metal_structure": "α-arsenic", "model": "A clean film on a clean face, at 0 K. It is strained to a common cell with at least six of its atoms to a layer, and never to a smaller one or a multiple of that, even where the two lattices match, so it usually meets the face at many different sites. The work of adhesion is the work to part them, or twice the metal's surface energy if that is less. The contact angle follows from it by the Young–Dupré equation.", "method": "r²SCAN+rVV10 with PAW at 450 eV, in the DFT code. The learned potential PET-MAD searched for the face's reconstruction and the film's placing, and DFT relaxed the lowest that it found, with the ceramic's lower half held and the film's outer layers rigid. There is no dipole correction. Each material's crystal and surface energy, and an insulator's band edges, were calculated once beforehand, and aren't among this design's timed runs.", "check_against_measurements": {"summary": "The work of adhesion was compared with published wetting, mostly read at second hand (Samsonov 1980, Xiao 1996, Nicholas 1998, Frage 2002, and others). Nearly all is of liquid drops, whose works were divided by 0.78, the median ratio of the liquids' measured tensions to the calculated surface energies. Only six pairs on these crystals were scored, too few for a verdict. Changes between Ag, Cu, Co and Ni on TiN were 0.89 J/m² off, against 1.68 for predicting none. The one change of substrate was 2.7 J/m² off, against a single doubtful angle for Co on ZrN, so the least change is supported only for a change of metal. On TiN and TiC, Ag, Cu, Co and Sn came out 0.5 to 1.2 J/m² too high. Pairs that reacted in the laboratory or were disputed were left out, though some are allowed here, such as Co on TiC. The angle was not scored, and the height is unchecked. Those six are all on the rock salt structure. Two that were found later, Cu on Mo₂C and Ag on Ti₂SnC, were missed by 0.1 and 0.2 J/m². The second was calculated to wet fully, so its value is just twice silver's surface energy. The other structures are unchecked, as are films of Sb, Bi and compounds.", "properties": {"work of adhesion": {"bar": "missed, with an error in a change of 1.30 J/m² where at most 0.45 was allowed, on 4 independent changes where 8 were needed", "least_change_taken_as_resolved": "1.5 J/m²"}}}, "warnings": ["This face's ending names its highest atoms, or an ionic crystal's highest cation, which needn't make up its whole outer plane.", "There is no spin–orbit coupling, which weakens the bonds of metallic bismuth, and lowers the conduction edge of a compound of lead or bismuth."], "work_of_adhesion_J_per_m2": 0.62, "work_to_part_J_per_m2": 0.78, "work_to_part_before_sides_relax_J_per_m2": 0.89, "work_to_part_by_PET_MAD_J_per_m2": 0.59, "given_back_as_sides_relax_J_per_m2": {"film": 0.11, "ceramic": 0.01}, "contact_angle_degrees": 0, "metal_surface_energy_J_per_m2": 0.31, "ceramic_surface_energy_mean_of_both_faces_J_per_m2": 2.33, "first_layer_above_highest_ceramic_atom_angstrom": 2.58, "first_layer_to_nearest_ceramic_atom": {"Bi–Al": {"least_angstrom": 2.87, "mean_angstrom": 2.91, "film_atoms": 7, "film_atoms_near_the_least": 7, "near_means_within_angstrom": 0.35}, "Bi–Ti": {"least_angstrom": 4.57, "mean_angstrom": 4.97, "film_atoms": 7, "film_atoms_near_the_least": 3, "near_means_within_angstrom": 0.35}, "Bi–C": {"least_angstrom": 5.9, "mean_angstrom": 6.11, "film_atoms": 7, "film_atoms_near_the_least": 5, "near_means_within_angstrom": 0.35}}, "in_the_top_angstrom_of_a_cell_of_the_bare_face": "1 Al", "area_angstrom2": 120.8, "film_principal_strains": [0.0447, -0.0666], "angle_as_laid_between_film_shortest_in_plane_bond_and_face_shortest_repeat_degrees": 9.8, "k_mesh": [3, 2, 1], "crystals": ["Ti₂AlC is indexed in P63/mmc, with a = 3.049 Å, c = 13.687 Å, as DFT relaxed it. It started from the Materials Project's entry mp-12990, which PET-MAD relaxed first.", "Bi is indexed in R-3m, with a = 4.521 Å, c = 12.034 Å, as DFT relaxed it. It started from the Crystallography Open Database's entry 9009658, which PET-MAD relaxed first."], "structure_relaxed_by_PET_MAD": {"cell_angstrom": [[7.624, -2.641, 0.0], [7.624, 13.204, 0.0], [0.0, 0.0, 34.735]], "elements": ["Al", "Al", "Al", "Al", "Al", "Al", "Al", "Al", "Al", "Al", "Al", "Al", "Al", "Al", "Al", "Ti", "Ti", "Ti", "Ti", "Ti", "Ti", "Ti", "Ti", "Ti", "Ti", "Ti", "Ti", "Ti", "Ti", "Ti", "C", "C", "C", "C", "C", "C", "C", "C", "C", "C", "C", "C", "C", "C", "C", "Ti", "Ti", "Ti", "Ti", "Ti", "Ti", "Ti", "Ti", "Ti", "Ti", "Ti", "Ti", "Ti", "Ti", "Ti", "Al", "Al", "Al", "Al", "Al", "Al", "Al", "Al", "Al", "Al", "Al", "Al", "Al", "Al", "Al", "Ti", "Ti", "Ti", "Ti", "Ti", "Ti", "Ti", "Ti", "Ti", "Ti", "Ti", "Ti", "Ti", "Ti", "Ti", "C", "C", "C", "C", "C", "C", "C", "C", "C", "C", "C", "C", "C", "C", "C", "Ti", "Ti", "Ti", "Ti", "Ti", "Ti", "Ti", "Ti", "Ti", "Ti", "Ti", "Ti", "Ti", "Ti", "Ti", "Bi", "Bi", "Bi", "Bi", "Bi", "Bi", "Bi", "Bi", "Bi", "Bi", "Bi", "Bi", "Bi", "Bi", "Bi", "Bi", "Bi", "Bi", "Bi", "Bi", "Bi", "Bi", "Bi", "Bi", "Bi", "Bi", "Bi", "Bi", "Bi", "Bi", "Bi", "Bi", "Bi", "Bi", "Bi", "Bi", "Bi", "Bi", "Bi", "Bi", "Bi", "Bi"], "positions_angstrom": [[10.725, 6.092, 16.858], [6.088, 8.867, 16.876], [9.09, 8.875, 16.857], [9.136, 3.525, 16.889], [4.451, 6.091, 16.84], [7.653, 6.126, 16.879], [7.625, 0.993, 16.859], [2.996, 3.534, 16.833], [6.116, 3.543, 16.857], [6.005, -1.797, 16.871], [1.641, 0.85, 16.865], [4.597, 0.873, 16.847], [12.164, 8.773, 16.859], [7.628, 11.475, 16.889], [10.682, 11.45, 16.879], [12.191, 7.041, 14.651], [7.612, 9.684, 14.652], [10.669, 9.683, 14.655], [10.664, 4.401, 14.643], [6.088, 7.04, 14.631], [9.146, 7.045, 14.65], [9.144, 1.763, 14.64], [4.568, 4.395, 14.634], [7.616, 4.404, 14.65], [7.621, -0.878, 14.635], [3.052, 1.766, 14.64], [6.093, 1.764, 14.638], [13.714, 9.682, 14.654], [9.146, 12.327, 14.663], [4.573, -0.874, 14.642], [13.717, 7.924, 13.483], [9.143, 10.564, 13.49], [12.194, 10.563, 13.484], [12.192, 5.279, 13.476], [7.618, 7.923, 13.486], [10.667, 7.924, 13.483], [10.668, 2.641, 13.471], [6.095, 5.282, 13.477], [9.142, 5.284, 13.483], [9.144, 0.001, 13.476], [4.571, 2.64, 13.466], [7.62, 2.643, 13.476], [7.621, -2.641, 13.49], [3.045, -0.002, 13.481], [6.097, -0.002, 13.478], [10.669, 6.163, 12.333], [6.095, 8.805, 12.333], [9.142, 8.803, 12.338], [9.143, 3.524, 12.33], [4.569, 6.161, 12.326], [7.621, 6.163, 12.331], [7.62, 0.88, 12.327], [3.043, 3.519, 12.325], [6.096, 3.523, 12.327], [6.095, -1.764, 12.333], [1.521, 0.876, 12.333], [4.572, 0.877, 12.328], [12.192, 8.802, 12.336], [7.62, 11.445, 12.34], [10.667, 11.442, 12.337], [12.198, 7.042, 10.059], [7.624, 9.683, 10.059], [10.673, 9.683, 10.059], [10.673, 4.401, 10.059], [6.099, 7.042, 10.059], [9.148, 7.042, 10.059], [9.148, 1.761, 10.059], [4.574, 4.401, 10.059], [7.624, 4.401, 10.059], [7.624, -0.88, 10.059], [3.049, 1.761, 10.059], [6.099, 1.761, 10.059], [13.722, 9.683, 10.059], [9.148, 12.324, 10.059], [4.574, -0.88, 10.059], [10.672, 6.161, 7.792], [6.098, 8.802, 7.792], [9.148, 8.802, 7.792], [9.148, 3.52, 7.792], [4.573, 6.161, 7.792], [7.623, 6.161, 7.792], [7.623, 0.88, 7.792], [3.049, 3.52, 7.792], [6.098, 3.52, 7.792], [6.098, -1.761, 7.792], [1.524, 0.88, 7.792], [4.573, 0.88, 7.792], [12.197, 8.802, 7.792], [7.623, 11.443, 7.792], [10.672, 11.443, 7.792], [13.722, 7.922, 6.618], [9.148, 10.563, 6.618], [12.197, 10.563, 6.618], [12.197, 5.281, 6.618], [7.623, 7.922, 6.618], [10.672, 7.922, 6.618], [10.672, 2.641, 6.618], [6.098, 5.281, 6.618], [9.148, 5.281, 6.618], [9.148, -0.0, 6.618], [4.574, 2.641, 6.618], [7.623, 2.641, 6.618], [15.246, 10.563, 6.618], [3.049, -0.0, 6.618], [6.098, -0.0, 6.618], [12.197, 7.042, 5.5], [7.623, 9.683, 5.5], [10.672, 9.683, 5.5], [10.672, 4.401, 5.5], [6.098, 7.042, 5.5], [9.148, 7.042, 5.5], [9.148, 1.761, 5.5], [4.574, 4.401, 5.5], [7.623, 4.401, 5.5], [7.623, -0.88, 5.5], [3.049, 1.761, 5.5], [6.098, 1.761, 5.5], [13.722, 9.683, 5.5], [9.148, 12.324, 5.5], [4.574, -0.88, 5.5], [12.234, 0.091, 19.292], [7.771, -0.78, 19.181], [11.164, -4.014, 19.676], [13.506, 4.294, 19.236], [16.674, 0.85, 19.73], [14.565, 8.349, 19.64], [17.758, 4.993, 19.312], [14.111, 1.799, 21.13], [9.686, 0.86, 21.101], [13.14, -2.267, 21.184], [15.366, 5.842, 21.242], [11.047, 5.197, 21.197], [8.747, -3.063, 21.292], [19.605, 6.646, 21.149], [15.219, -0.589, 23.611], [10.863, -1.344, 23.611], [6.507, -2.098, 23.611], [16.308, 3.561, 23.611], [11.952, 2.806, 23.611], [17.397, 7.711, 23.611], [13.041, 6.956, 23.611], [12.678, 0.291, 25.224], [8.322, -0.464, 25.224], [11.589, -3.859, 25.224], [13.767, 4.441, 25.224], [17.034, 1.046, 25.224], [14.856, 8.591, 25.224], [18.123, 5.195, 25.224], [14.493, 1.926, 27.622], [10.137, 1.171, 27.622], [13.404, -2.224, 27.622], [15.582, 6.076, 27.622], [11.226, 5.321, 27.622], [9.048, -2.979, 27.622], [19.939, 6.83, 27.622], [15.219, -0.589, 29.235], [10.863, -1.344, 29.235], [6.507, -2.098, 29.235], [16.308, 3.561, 29.235], [11.952, 2.806, 29.235], [17.397, 7.711, 29.235], [13.041, 6.956, 29.235]]}, "structure_relaxed_by_DFT": {"cell_angstrom": [[7.624, -2.641, 0.0], [7.624, 13.204, 0.0], [0.0, 0.0, 34.735]], "elements": ["Al", "Al", "Al", "Al", "Al", "Al", "Al", "Al", "Al", "Al", "Al", "Al", "Al", "Al", "Al", "Ti", "Ti", "Ti", "Ti", "Ti", "Ti", "Ti", "Ti", "Ti", "Ti", "Ti", "Ti", "Ti", "Ti", "Ti", "C", "C", "C", "C", "C", "C", "C", "C", "C", "C", "C", "C", "C", "C", "C", "Ti", "Ti", "Ti", "Ti", "Ti", "Ti", "Ti", "Ti", "Ti", "Ti", "Ti", "Ti", "Ti", "Ti", "Ti", "Al", "Al", "Al", "Al", "Al", "Al", "Al", "Al", "Al", "Al", "Al", "Al", "Al", "Al", "Al", "Ti", "Ti", "Ti", "Ti", "Ti", "Ti", "Ti", "Ti", "Ti", "Ti", "Ti", "Ti", "Ti", "Ti", "Ti", "C", "C", "C", "C", "C", "C", "C", "C", "C", "C", "C", "C", "C", "C", "C", "Ti", "Ti", "Ti", "Ti", "Ti", "Ti", "Ti", "Ti", "Ti", "Ti", "Ti", "Ti", "Ti", "Ti", "Ti", "Bi", "Bi", "Bi", "Bi", "Bi", "Bi", "Bi", "Bi", "Bi", "Bi", "Bi", "Bi", "Bi", "Bi", "Bi", "Bi", "Bi", "Bi", "Bi", "Bi", "Bi", "Bi", "Bi", "Bi", "Bi", "Bi", "Bi", "Bi", "Bi", "Bi", "Bi", "Bi", "Bi", "Bi", "Bi", "Bi", "Bi", "Bi", "Bi", "Bi", "Bi", "Bi"], "positions_angstrom": [[10.694, 6.131, 16.85], [6.109, 8.819, 16.88], [9.132, 8.822, 16.852], [9.149, 3.536, 16.875], [4.489, 6.109, 16.837], [7.63, 6.167, 16.878], [7.633, 0.942, 16.856], [3.015, 3.525, 16.826], [6.103, 3.55, 16.844], [6.082, -1.752, 16.878], [1.592, 0.872, 16.863], [4.619, 0.887, 16.836], [12.163, 8.81, 16.857], [7.632, 11.473, 16.874], [10.709, 11.458, 16.864], [12.197, 7.049, 14.647], [7.616, 9.69, 14.657], [10.674, 9.684, 14.657], [10.669, 4.4, 14.644], [6.091, 7.041, 14.639], [9.151, 7.048, 14.656], [9.147, 1.769, 14.645], [4.577, 4.395, 14.63], [7.625, 4.406, 14.648], [7.629, -0.874, 14.641], [3.062, 1.769, 14.64], [6.097, 1.77, 14.635], [13.724, 9.686, 14.658], [9.155, 12.326, 14.662], [4.58, -0.877, 14.644], [13.722, 7.927, 13.487], [9.148, 10.565, 13.492], [12.2, 10.564, 13.488], [12.194, 5.285, 13.482], [7.622, 7.927, 13.493], [10.673, 7.927, 13.486], [10.673, 2.642, 13.474], [6.101, 5.283, 13.479], [9.148, 5.286, 13.487], [9.151, 0.004, 13.481], [4.577, 2.642, 13.465], [7.625, 2.645, 13.478], [7.627, -2.642, 13.493], [3.052, 0.0, 13.486], [6.101, 0.002, 13.481], [10.672, 6.166, 12.344], [6.099, 8.806, 12.345], [9.147, 8.806, 12.349], [9.148, 3.525, 12.338], [4.574, 6.164, 12.338], [7.626, 6.167, 12.344], [7.625, 0.881, 12.339], [3.048, 3.523, 12.334], [6.103, 3.524, 12.334], [6.102, -1.764, 12.344], [1.527, 0.878, 12.346], [4.575, 0.877, 12.336], [12.198, 8.806, 12.344], [7.625, 11.446, 12.349], [10.673, 11.442, 12.346], [12.198, 7.042, 10.059], [7.624, 9.683, 10.059], [10.673, 9.683, 10.059], [10.673, 4.401, 10.059], [6.099, 7.042, 10.059], [9.148, 7.042, 10.059], [9.148, 1.761, 10.059], [4.574, 4.401, 10.059], [7.624, 4.401, 10.059], [7.624, -0.88, 10.059], [3.049, 1.761, 10.059], [6.099, 1.761, 10.059], [13.722, 9.683, 10.059], [9.148, 12.324, 10.059], [4.574, -0.88, 10.059], [10.672, 6.161, 7.792], [6.098, 8.802, 7.792], [9.148, 8.802, 7.792], [9.148, 3.52, 7.792], [4.573, 6.161, 7.792], [7.623, 6.161, 7.792], [7.623, 0.88, 7.792], [3.049, 3.52, 7.792], [6.098, 3.52, 7.792], [6.098, -1.761, 7.792], [1.524, 0.88, 7.792], [4.573, 0.88, 7.792], [12.197, 8.802, 7.792], [7.623, 11.443, 7.792], [10.672, 11.443, 7.792], [13.722, 7.922, 6.618], [9.148, 10.563, 6.618], [12.197, 10.563, 6.618], [12.197, 5.281, 6.618], [7.623, 7.922, 6.618], [10.672, 7.922, 6.618], [10.672, 2.641, 6.618], [6.098, 5.281, 6.618], [9.148, 5.281, 6.618], [9.148, -0.0, 6.618], [4.574, 2.641, 6.618], [7.623, 2.641, 6.618], [15.246, 10.563, 6.618], [3.049, -0.0, 6.618], [6.098, -0.0, 6.618], [12.197, 7.042, 5.5], [7.623, 9.683, 5.5], [10.672, 9.683, 5.5], [10.672, 4.401, 5.5], [6.098, 7.042, 5.5], [9.148, 7.042, 5.5], [9.148, 1.761, 5.5], [4.574, 4.401, 5.5], [7.623, 4.401, 5.5], [7.623, -0.88, 5.5], [3.049, 1.761, 5.5], [6.098, 1.761, 5.5], [13.722, 9.683, 5.5], [9.148, 12.324, 5.5], [4.574, -0.88, 5.5], [12.273, 0.134, 19.366], [7.807, -0.716, 19.206], [11.156, -4.017, 19.677], [13.513, 4.332, 19.221], [16.678, 0.844, 19.74], [14.584, 8.363, 19.628], [17.797, 5.013, 19.391], [14.153, 1.832, 21.149], [9.794, 0.917, 21.151], [13.091, -2.233, 21.159], [15.409, 5.903, 21.223], [11.001, 5.237, 21.199], [8.768, -3.084, 21.288], [19.689, 6.682, 21.146], [15.201, -0.608, 23.56], [10.844, -1.362, 23.56], [6.488, -2.117, 23.56], [16.29, 3.542, 23.56], [11.934, 2.788, 23.56], [17.379, 7.692, 23.56], [13.023, 6.938, 23.56], [12.66, 0.273, 25.173], [8.303, -0.482, 25.173], [11.571, -3.877, 25.173], [13.749, 4.423, 25.173], [17.016, 1.027, 25.173], [14.838, 8.573, 25.173], [18.105, 5.177, 25.173], [14.475, 1.908, 27.572], [10.118, 1.153, 27.572], [13.386, -2.242, 27.572], [15.564, 6.057, 27.572], [11.208, 5.303, 27.572], [9.029, -2.997, 27.572], [19.92, 6.812, 27.572], [15.201, -0.608, 29.184], [10.844, -1.362, 29.184], [6.488, -2.117, 29.184], [16.29, 3.542, 29.184], [11.934, 2.788, 29.184], [17.379, 7.692, 29.184], [13.023, 6.938, 29.184]]}, "work_of_adhesion_is_capped": "The calculated work to part is larger than the metal's own work of cohesion, so the work of adhesion is the latter. The work to part is the interface's, and a margin of under about 0.1 J/m² doesn't settle which would break first.", "run_times": ["search of a film's placings with PET-MAD (162 atoms): 89 s on 16 vCPUs (AMD EPYC).", "r²SCAN+rVV10 relaxation of a slab, 5 runs (42 to 162 atoms): 65 to 349 s each on 16 vCPUs (AMD EPYC)."]}